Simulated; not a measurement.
{"formula": "BaGe(PO4)2", "space_group": "C2/m", "property": "phonon spectrum", "method": {"name": "harmonic phonons by finite displacements in r²SCAN", "program": "The DFT code for the forces and phonopy 4.13 for the interpolation, with our own scripts for the force constants and sums", "known_error": "In our tests of r²SCAN on insulators without moments, the highest optical frequency at Γ, without any longitudinal shift, was typically 1.3% from the measured one (91 crystals) and the entropy at 298 K 1.2% (62), with nine in ten within about 6 and 4%, but one soft polar mode was 30% too low."}, "notes": ["The force constants are from frozen waves at 12 distinct wavevectors, on a superlattice that is at least 15 Å across.", "The LO–TO splitting is from Born charges and ε∞ found by perturbation theory with r²SCAN.", "The optical frequencies at Γ are without the shift of the longitudinal modes.", "The sums over the modes are given whether or not the crystal survives to each temperature, and leave out anharmonicity and thermal expansion.", "An instability between the calculated wavevectors could be missed, as could a weak one to a uniform strain.", "The Debye temperature is that of a Debye spectrum with the same mean frequency, and can lie far from the usual one, which rests on the sound waves.", "The dispersion's lines are in the reciprocal axes of the conventional cell, and run from Γ up to the wave that doubles the primitive cell. A point with * is interpolated, which is least sure for the lowest branches, and can make a real mode imaginary. At ζ = 0 the longitudinal modes have their shift for that direction.", "Wavevectors q are in the reciprocal axes of the conventional cell.", "The remaining notes are on the crystal's structure and ground state.", "The gap in r²SCAN is typically 20 to 30% too narrow, by our tests."], "values": {"has_imaginary_modes": false, "highest_frequency_cm-1": 1221, "optical_frequencies_at_gamma_cm-1": [78, 81, 119, 147, 167, 193, 209, 223, 230, 264, 290, 300, 313, 388, 416, 431, 448, 477, 500, 533, 542, 567, 583, 665, 667, 932, 966, 990, 995, 1047, 1061, 1127, 1193], "highest_longitudinal_frequency_at_gamma_cm-1": 1221, "frequencies_at_zone_boundary_cm-1": {"q = (1, 0, 1/2)": [39, 100, 109, 119, 124, 132, 148, 200, 206, 213, 246, 283, 287, 294, 318, 327, 330, 382, 422, 437, 476, 513, 538, 563, 563, 593, 646, 695, 937, 972, 1003, 1016, 1068, 1117, 1141, 1187], "q = (0, 0, 1/2)": [53, 59, 60, 65, 106, 110, 130, 173, 198, 199, 218, 243, 269, 284, 304, 322, 384, 422, 447, 459, 479, 498, 539, 542, 566, 585, 664, 696, 931, 967, 989, 998, 1047, 1067, 1191, 1212], "q = (1/2, 1/2, 0)": [60, 68, 94, 117, 143, 159, 173, 191, 232, 256, 260, 280, 292, 297, 316, 317, 344, 389, 401, 438, 487, 493, 531, 558, 588, 598, 655, 672, 958, 980, 1008, 1012, 1066, 1098, 1140, 1188], "q = (1, 0, 0)": [66, 78, 107, 111, 122, 138, 164, 196, 202, 209, 243, 283, 288, 295, 318, 326, 341, 378, 434, 439, 455, 512, 537, 563, 563, 591, 657, 689, 937, 971, 1004, 1015, 1075, 1106, 1141, 1196], "q = (1/2, 1/2, 1/2)": [68, 90, 93, 113, 134, 167, 183, 191, 214, 242, 262, 281, 297, 299, 312, 319, 344, 390, 401, 439, 490, 492, 530, 557, 575, 610, 657, 672, 959, 978, 1010, 1014, 1072, 1088, 1138, 1189]}, "dispersion_cm-1": {"(ζ, 0, 0)": {"ζ = 0": [0, 0, 0, 81, 89, 119, 148, 167, 193, 209, 230, 235, 264, 290, 300, 357, 388, 416, 448, 451, 477, 500, 542, 559, 567, 583, 665, 670, 932, 966, 990, 1011, 1047, 1098, 1190, 1193], "ζ = 1/2*": [58, 58, 86, 96, 122, 126, 145, 180, 194, 215, 245, 257, 271, 292, 312, 341, 371, 379, 429, 458, 472, 508, 537, 561, 564, 588, 662, 678, 934, 970, 1005, 1015, 1057, 1100, 1160, 1199], "ζ = 1": [66, 78, 107, 111, 122, 138, 164, 196, 202, 209, 243, 283, 288, 295, 318, 326, 341, 378, 434, 439, 455, 512, 537, 563, 563, 591, 657, 689, 937, 971, 1004, 1015, 1075, 1106, 1141, 1196]}, "(0, ζ, 0)": {"ζ = 0": [0, 0, 0, 78, 96, 119, 147, 172, 193, 209, 223, 230, 266, 290, 313, 388, 399, 416, 431, 448, 485, 500, 533, 542, 567, 588, 665, 667, 932, 990, 995, 1047, 1061, 1104, 1127, 1193], "ζ = 1/2*": [59, 84, 88, 121, 141, 173, 199, 204, 212, 219, 255, 273, 280, 308, 314, 326, 365, 386, 418, 419, 482, 497, 523, 563, 594, 596, 656, 671, 968, 971, 1008, 1027, 1055, 1107, 1132, 1188], "ζ = 1": [66, 78, 107, 111, 122, 138, 164, 196, 202, 209, 243, 283, 288, 295, 318, 326, 341, 378, 434, 439, 455, 512, 537, 563, 563, 591, 657, 689, 937, 971, 1004, 1015, 1075, 1106, 1141, 1196]}, "(0, 0, ζ)": {"ζ = 0": [0, 0, 0, 78, 81, 119, 167, 186, 193, 209, 223, 230, 264, 290, 300, 321, 388, 418, 448, 458, 477, 500, 539, 542, 567, 583, 665, 696, 932, 966, 990, 997, 1047, 1067, 1193, 1210], "ζ = 1/4*": [33, 35, 62, 73, 74, 115, 162, 170, 200, 204, 219, 238, 266, 287, 302, 321, 386, 420, 448, 458, 478, 499, 539, 542, 566, 584, 664, 696, 931, 966, 989, 998, 1047, 1067, 1192, 1211], "ζ = 1/2": [53, 59, 60, 65, 106, 110, 130, 173, 198, 199, 218, 243, 269, 284, 304, 322, 384, 422, 447, 459, 479, 498, 539, 542, 566, 585, 664, 696, 931, 967, 989, 998, 1047, 1067, 1191, 1212]}}, "density_of_states": {"bin_width_cm-1": 100, "percent_of_modes": [8, 14, 15, 12, 10, 12, 6, 0, 0, 6, 9, 7, 0]}, "mean_frequency_cm-1": 493, "mean_frequency_by_element_cm-1": {"Ba": 93, "Ge": 288, "P": 655, "O": 529}, "debye_temperature_of_the_mean_frequency_K": 947, "widest_gap_cm-1": 235, "branch_groups": [{"branches": 22, "range_cm-1": [0, 513], "kinetic_energy_percent": {"O": 64, "Ba": 14, "Ge": 13}}, {"branches": 4, "range_cm-1": [523, 610], "kinetic_energy_percent": {"O": 70, "P": 27}}, {"branches": 2, "range_cm-1": [646, 696], "kinetic_energy_percent": {"O": 70, "P": 25}}, {"branches": 8, "range_cm-1": [931, 1221], "kinetic_energy_percent": {"O": 71, "P": 29}}], "zero_point_energy_meV_per_atom": 91.8, "vibrational_free_energy_meV_per_atom": {"50 K": 92, "100 K": 90, "200 K": 82, "298 K": 68, "600 K": -6, "1000 K": -155}, "vibrational_entropy_J_per_K_mol_atoms": {"50 K": 1.3, "100 K": 4.3, "200 K": 10.8, "298 K": 16.6, "600 K": 29.9, "1000 K": 41.4}, "isochoric_heat_capacity_J_per_K_mol_atoms": {"50 K": 2.6, "100 K": 6.5, "200 K": 12.5, "298 K": 16.2, "600 K": 21.5, "1000 K": 23.5}, "isochoric_specific_heat_at_298_K_J_per_g_K": 0.486, "mean_on_site_force_constant_N_per_m": {"Ba": 87, "Ge": 456, "P": 1026, "O": 364}, "rms_displacement_along_one_axis_at_298_K_Å": {"Ba": 0.094, "Ge": 0.063, "P": 0.064, "O": 0.09}, "rms_displacement_along_one_axis_at_0_K_Å": {"Ba": 0.039, "Ge": 0.034, "P": 0.038, "O": 0.057}, "rms_displacement_by_axis_at_298_K_Å": {"Ba": {"a": 0.099, "b": 0.102, "c": 0.077}, "Ge": {"a": 0.063, "b": 0.058, "c": 0.068}, "P": {"a": 0.065, "b": 0.06, "c": 0.066}, "O": {"a": 0.091, "b": 0.091, "c": 0.088}}}, "structure": {"cell": {"a": 7.978, "b": 5.091, "c": 7.735, "beta": 95.07}, "sites": [["Ba", "2a", 0, 0, 0], ["Ge", "2c", 0, 0, 0.5], ["P", "4i", 0.3694, 0, 0.696], ["O", "4i", 0.2291, 0, 0.5493], ["O", "4i", 0.3174, 0, 0.8794], ["O", "8j", 0.0189, 0.253, 0.3244]], "relaxed_in": "r²SCAN", "starting_structure": "a measured one from the Crystallography Open Database"}, "ground_state": {"method": "r²SCAN", "program": "dft", "energy_above_hull_meV_per_atom": 0, "magnetic_order": "none"}, "notes_on_the_results": {"notes": ["The zone's boundary is listed only where a wave doubles the cell. The softest mode there has 70% of its kinetic energy on Ba and 29% on O, and moves the atoms mostly along b. Ba moves furthest."]}, "run_times": {"this_property": ["r²SCAN single point, 62 runs: from 9 s (12 atoms, 72 k-points) to 36 s (24 atoms, 36 k-points) on 4 vCPUs (AMD EPYC), summing to 20 min.", "r²SCAN single point, 39 runs (24 atoms, 36 k-points): 25 to 29 s each on 4 vCPUs (AMD EPYC), summing to 17 min.", "r²SCAN single point, 84 runs: from 12 s (36 atoms, 24 k-points) to 26 s (72 atoms, 12 k-points) on 16 vCPUs (AMD EPYC), summing to 27 min.", "r²SCAN DFPT permittivity and Born charges with their ground state (12 atoms, 64 k-points, further k-points of its own for the field's response): 10 s on 16 vCPUs (AMD EPYC).", "phonopy, phonon spectrum and thermal properties from given force constants (12 atoms): 4 s on 4 vCPUs (AMD EPYC).", "phonopy, phonon density of states from given force constants (12 atoms): 2 s on 4 vCPUs (AMD EPYC).", "phonopy, phonon dispersion from given force constants (12 atoms): 1 s on 4 vCPUs (AMD EPYC).", "Together these used 9.7 vCPU-hours."]}}